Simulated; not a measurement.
{"formula": "BaCuSnAs2", "space_group": "C2/m", "property": "plasma frequency and Fermi velocity", "method": {"name": "r²SCAN+rVV10", "program": "The DFT code and BoltzTraP2 26.3.1", "known_error": "In our tests on 28 metals, its plasma frequencies missed the measured ones by 13% in the median and were mostly too high, most of all in the magnets Fe and FeSn, at 1.7 and 2.6 times the measured."}, "notes": ["BoltzTraP2 interpolated the bands from 644 irreducible k-points. The sums over the Fermi surface are at 300 K, without spin–orbit coupling. The plasma frequency is Drude's, unscreened. All electrons are taken to have one mean free path λ, which isn't calculated. Correlations that make electrons heavier are left out."], "values": {"plasma_frequency_eV": 2.34, "rms_fermi_velocity_1e5_m_per_s": 3.45, "resistivity_times_mean_free_path_1e-16_ohm_m2": 34.8, "lowest_plasma_frequency_eV": 1.79, "highest_plasma_frequency_eV": 2.91, "resistivity_times_mean_free_path_along_best_axis_1e-16_ohm_m2": 23.7, "resistivity_times_mean_free_path_along_worst_axis_1e-16_ohm_m2": 57.6}, "structure": {"cell": {"a": 13.235, "b": 4.136, "c": 9.493, "beta": 105.97}, "sites": [["Ba", "4i", 0.1146, 0, 0.2346], ["Cu", "4i", 0.1979, 0, 0.9068], ["Sn", "4i", 0.4264, 0, 0.3431], ["As", "4i", 0.1915, 0, 0.6249], ["As", "4i", 0.3843, 0, 0.0375]], "relaxed_in": "r²SCAN+rVV10", "starting_structure": "a calculated one from the Alexandria database"}, "ground_state": {"method": "r²SCAN+rVV10", "program": "dft", "energy_above_hull_meV_per_atom": 75, "magnetic_order": "none"}, "notes_on_the_results": {"notes": ["The plasma frequency is 2.91 eV along b, 2.17 at 19° from c and 1.79 at 19° from the normal to the bc plane, with a root mean square of 2.34. On their own k-mesh, these sums have 0.44 states per eV and atom at the Fermi level.", "The resistivity times λ is 23.7 × 10⁻¹⁶ Ω m² along b, 37.5 at 15° from c and 57.6 at 15° from the normal to the bc plane, with a harmonic mean of 34.8."]}, "run_times": {"this_property": ["r²SCAN+rVV10 single point with band energies, 5 runs (10 atoms, 200 k-points): from 18 s (bands at 104 k-points) to 33 s (bands at 320 k-points) on 16 vCPUs, summing to 2.2 min.", "BoltzTraP2, band interpolation and Boltzmann transport, 3 runs (10 atoms, 4 bands): from 2 s (104 irreducible k-points) to 3 s (644 irreducible k-points) on 4 vCPUs (AMD EPYC), summing to 7 s.", "Together these used 36 vCPU-minutes."]}}